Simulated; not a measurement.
{"series": "Splitting the dimer of MCl2(OtBu), in the gas", "what_changes": "the central atom, M", "about": "These values are gathered from the members' own records, and the series may have further members that aren't given here. A pair of members is compared in the methods that have both. The methods disagree on it if two put it in opposite orders, each by more than any stated margin, and it's otherwise too close to tell if one is within that margin. Signs are counted likewise. A percentage is null where the mean size is within the margin. Agreement between methods doesn't show that they're right.", "quantities": [{"quantity": "the reaction's enthalpy at 298 K, in kJ/mol", "methods_and_checks": ["Single points, in Gaussian bases, on PBE0-D3(BJ) structures, with shared vibrational and spin–orbit terms. CCSD(T) is in a triple-zeta basis, with MP2's correction to quadruple zeta. A member may never have been made. The check that follows covers only the members that are marked as within it. On 20 measured enthalpies of splitting dimers (halides of Li, Na, K, Al, Ga, In, Sn and Fe, and Al2Me6), ωB97M-V is off by a mean of 5 kJ/mol (3.1%), and passes the marks that were set beforehand."], "members": [{"member": "BCl2(OtBu)", "note": "The dimer is bridged by 2 OtBu.", "ωB97M-V": 53.5, "PBE0-D3(BJ)": 45.5, "r²SCAN-D4": 36.4, "ωB97M(2)": 48.2, "CCSD(T)": 49.4}, {"member": "AlCl2(OtBu)", "note": "The dimer is bridged by 2 OtBu.", "ωB97M-V": 315.8, "PBE0-D3(BJ)": 313.6, "r²SCAN-D4": 310.7, "ωB97M(2)": 308.9, "CCSD(T)": 311.4}, {"member": "GaCl2(OtBu)", "note": "The dimer is bridged by 2 OtBu.", "ωB97M-V": 249.9, "PBE0-D3(BJ)": 240.1, "r²SCAN-D4": 241.1, "ωB97M(2)": 247.4, "CCSD(T)": 251.2}, {"member": "InCl2(OtBu)", "note": "The dimer is bridged by 2 OtBu.", "ωB97M-V": 264.9, "PBE0-D3(BJ)": 249.4, "r²SCAN-D4": 251.9, "ωB97M(2)": 263.4, "CCSD(T)": 264.2}], "agreement": {"margin": 4.0, "all methods": {"on_each_member's_sign": {"agree": 4, "disagree": 0}, "on_each_pair's_order": {"agree": 6, "disagree": 0}}, "PBE0-D3(BJ) against ωB97M-V": {"on_each_member's_sign": {"agree": 4, "disagree": 0}, "on_each_pair's_order": {"agree": 6, "disagree": 0}, "mean_difference": -8.87, "mean_absolute_difference_as_percent_of_the_mean_size": 4.0, "mean_absolute_difference_in_changes_between_members_as_percent_of_their_mean_size": 5.2}, "r²SCAN-D4 against ωB97M-V": {"on_each_member's_sign": {"agree": 4, "disagree": 0}, "on_each_pair's_order": {"agree": 6, "disagree": 0}, "mean_difference": -11.0, "mean_absolute_difference_as_percent_of_the_mean_size": 5.0, "mean_absolute_difference_in_changes_between_members_as_percent_of_their_mean_size": 5.0}, "ωB97M(2) against ωB97M-V": {"on_each_member's_sign": {"agree": 4, "disagree": 0}, "on_each_pair's_order": {"agree": 6, "disagree": 0}, "mean_difference": -4.05, "mean_absolute_difference_as_percent_of_the_mean_size": 1.8, "mean_absolute_difference_in_changes_between_members_as_percent_of_their_mean_size": 2.4}, "CCSD(T) against ωB97M-V": {"on_each_member's_sign": {"agree": 4, "disagree": 0}, "on_each_pair's_order": {"agree": 6, "disagree": 0}, "mean_difference": -1.98, "mean_absolute_difference_as_percent_of_the_mean_size": 1.2, "mean_absolute_difference_in_changes_between_members_as_percent_of_their_mean_size": 2.6}}}]}